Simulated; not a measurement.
{"material": "amorphous Sn₄₅Zn₂₃Ge₂₁Si₁₁ oxide", "family": "amorphous oxide semiconductors", "design": {"base": "Sn", "second": "Zn", "second_percent": 23, "third": "Si", "third_percent": 11, "fourth": "Ge", "fourth_percent": 21}, "nominal_atomic_percent": {"Ge": 7.58, "O": 63.9, "Si": 3.97, "Sn": 16.25, "Zn": 8.3}, "method": "The learned potential PET-MAD-S 1.6 cooled 6 melts of about 99 atoms (starting temperature 3300 to 3900 K) at 72 to 86 K/ps, with its pressure corrected to DFT's, to 45% of their starting temperature, and then to 300 K in a few ps. r²SCAN+rVV10 then relaxed each glass's atoms and volume at 0 K. Springs kept the hot anions from pairing. So fast a quench leaves more disorder than a real glass has, and the composition may really crystallise or unmix. VASP then calculated the cells in r²SCAN+rVV10 at one k-point, without spin. A learned potential proposes how the ions follow a strain or a field, and directions in which it slides are pinned. That can leave one cell's modulus a fifth too high. The moduli are Voigt's averages, an upper bound. Neighbours are counted within 1.32 times the cation's usual distance to its three nearest anions, and their means are over the cations. The mean bond length averages each kind of bond's median. The formation energy is from the elements' crystals and molecules, with no correction. The electrons' responses are plain r²SCAN's. The spectrum is of independent electrons on a finer mesh, with the empty bands raised by HSE06's shift. Tauc's line is fitted where α is 30,000 to 200,000 per cm, and no gap is given where it ends well below the cells' lowest transitions. The index is at 633 nm, from ε∞ in a finite field, with that spectrum's dispersion.", "check_against_measurements": {"summary": "Against measurements on dense films and bulk glasses of oxides and oxynitrides, this method's mean error, and its root-mean-square error in a change, were: density 1% low and 5% (45 cases); Young's modulus 18% low and 21% (29 cases); index 1% high and 3% (34 cases); dielectric constant κ 3% low and 37% (76 cases); Tauc gap 13% low and 23% (31 cases, and 1 with no value). Over amorphous materials of all sorts, they were 1% high and 2% for 50 bond lengths, and 1% high and 13% for 53 coordination numbers. No formation energy or thermal conductivity was compared.", "properties": {"density": {"bar": "met", "least_change_taken_as_resolved": "12%"}, "Young's modulus": {"bar": "missed, with an error in a change of 21% (23% among films), against a bar of 11% and 64% for predicting no change", "least_change_taken_as_resolved": "26%"}, "refractive index": {"bar": "missed, with an error in a change of 4.1% among films, against a bar of 3.5% and 19% for predicting no change", "least_change_taken_as_resolved": "7%"}, "dielectric constant κ": {"bar": "missed, with an error in a change of 37% (45% among films), against a bar of 15% and 90% for predicting no change", "least_change_taken_as_resolved": "57%"}, "mean bond length": {"bar": "missed, with an error in a change of 2.7% among films, against a bar of 2% and 22% for predicting no change", "least_change_taken_as_resolved": "4%"}, "mean coordination number": {"bar": "missed, with an error in a change of 13% (15% among films), against a bar of 10% and 69% for predicting no change", "least_change_taken_as_resolved": "17%"}}}, "density_g_per_cm3": {"mean": 5.325, "standard_error": 0.046, "cells": 6}, "youngs_modulus_gpa": {"mean": 94.911, "standard_error": 2.052, "cells": 6}, "refractive_index": {"mean": 1.893, "standard_error": 0.009, "cells": 4}, "static_dielectric_constant": {"mean": 11.678, "standard_error": 0.181, "cells": 4}, "mean_coordination": {"mean": 4.939, "standard_error": 0.034, "cells": 6}, "mean_bond_length_angstrom": {"mean": 1.955, "standard_error": 0.003, "cells": 6}, "formation_energy_ev_per_atom": {"mean": -1.839, "standard_error": 0.006, "cells": 6}, "neighbours": {"Ge": {"O": {"number": 4.4, "median_distance_angstrom": 1.774}}, "O": {"Ge": {"number": 0.522, "median_distance_angstrom": 1.774}, "Si": {"number": 0.256, "median_distance_angstrom": 1.634}, "Sn": {"number": 1.427, "median_distance_angstrom": 2.052}, "Zn": {"number": 0.583, "median_distance_angstrom": 2.018}}, "Si": {"O": {"number": 4.042, "median_distance_angstrom": 1.634}}, "Sn": {"O": {"number": 5.635, "median_distance_angstrom": 2.052}}, "Zn": {"O": {"number": 4.51, "median_distance_angstrom": 2.018}}}, "notes_on_the_results": {"remarks": ["HSE06's highest filled and lowest empty levels at Γ, which may be a defect's, lie 2.87, 2.84, 2.94, 2.84 eV apart in the cells. It puts the six levels on each side of the gap 1.21 eV further apart, on average, than r²SCAN does.", "No Tauc gap is given, since the fitted line ends below the cells' lowest transitions.", "The cells' own indices are 1.867, 1.904, 1.900, 1.899, and those cells' mean density is 5.269 g/cm³."]}, "run_times": ["melt and quench on the learned potential PET-MAD-S 1.6, 6 runs (97 to 100 atoms): 2,184 to 4,603 s each on 16 vCPUs (AMD EPYC, Intel Xeon).", "r²SCAN+rVV10 relaxation in VASP, 6 runs (97 to 100 atoms): 645 to 2,430 s each on 16 vCPUs (AMD EPYC, Intel Xeon).", "r²SCAN response to a field in VASP, 4 runs (97 to 100 atoms): 1,670 to 2,857 s each on 16 vCPUs (AMD EPYC, Intel Xeon).", "r²SCAN+rVV10 force constants in VASP, 4 runs (97 to 100 atoms): 1,416 to 2,252 s each on 16 vCPUs (AMD EPYC, Intel Xeon).", "r²SCAN+rVV10 elastic constants in VASP, 6 runs (97 to 100 atoms): 1,939 to 2,373 s each on 16 vCPUs (AMD EPYC, Intel Xeon).", "HSE06 levels in VASP, 4 runs (97 to 100 atoms): 208 to 453 s each on 16 vCPUs (AMD EPYC, Intel Xeon).", "r²SCAN optical spectrum in VASP, 4 runs (97 to 100 atoms): 1,069 to 1,928 s each on 16 vCPUs (AMD EPYC, Intel Xeon)."]}